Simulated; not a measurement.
{"formula": "Na2CdIrCl8", "space_group": "P2/m", "property": "Mössbauer parameters", "of": {"nucleus": "193Ir"}, "method": {"name": "r²SCAN+rVV10", "program": "dft", "known_error": "These runs use the DFT code's usual PAW data, as the ground state did."}, "notes": ["The hyperfine field rests on the calculated magnetic order, leaves out its orbital and dipolar parts, which can be as large, and isn't given as a value. It has hardly been tested at this nucleus, and may be several times off.", "Spin–orbit coupling is left out, which can move the gradients at and beside Ir. In our tests it moved some heavy elements' by next to nothing, and Bi's in Bi₂Se₃ by over half.", "The gradients are those of the magnetic state, whose order, uneven filling of the orbitals or slight distortion can give a site a gradient or an asymmetry that the structure's symmetry forbids.", "The gradient at Ir depends on how its open d shell is filled, which spin–orbit coupling, left out here, can change. In our tests on four salts of Fe with nearly degenerate d orbitals, the splittings were mostly 1.6 to 3 times too large.", "The remaining notes are on the crystal's structure and ground state.", "Without a U, the gap in r²SCAN+rVV10 of a compound with moments on an open d shell can be several times too narrow.", "The magnetic orders were compared without spin–orbit coupling, which is strong on Ir, and can change which is lowest.", "r²SCAN+rVV10 can choose the wrong magnetic order, or give one to a crystal that really has none."], "structure": {"cell": {"a": 5.864, "b": 7.9, "c": 6.194, "beta": 92.51}, "sites": [["Na", "2i", 0, 0.2512, 0], ["Cd", "1g", 0.5, 0, 0.5], ["Ir", "1h", 0.5, 0.5, 0.5], ["Cl", "2m", 0.2445, 0, 0.1757], ["Cl", "2n", 0.2793, 0.5, 0.1819], ["Cl", "4o", 0.2724, 0.2869, 0.6391]], "relaxed_in": "r²SCAN+rVV10", "starting_structure": "a calculated one from the Alexandria database"}, "values": {"sites": {"Ir": {"isomer_shift_mm_per_s": -1.14, "quadrupole_splitting_mm_per_s": -4.95, "Vzz_1e21_V_per_m2": -31.6, "asymmetry": 0.29, "Vzz_axis": "along b", "contact_hyperfine_field_T": null}}}, "ground_state": {"method": "r²SCAN+rVV10", "program": "dft", "energy_above_hull_meV_per_atom": 56, "magnetic_order": "antiferromagnetic"}, "notes_on_the_results": {"notes": ["The parameters are for atoms at rest. Velocities are for the γ ray of 73 keV. The splitting has the sign of eQVzz, for the ground level's tabulated quadrupole moment Q of +751 mb (Stone, IAEA, INDC(NDS)-0833, 2021).", "At Ir the calculation gives a contact hyperfine field of size 22.1 T.", "By Löwdin's projections in the DFT code, Ir's d orbitals hold 7.38 electrons, and dxy + dx²−y² − (dxz + dyz)/2 − dz² is −0.42, with z along the axis of Vzz. These counts move charge from anions to cations, so they compare only between sites with like neighbours, and to about 0.03 electron. A positive imbalance makes Vzz more positive, but uneven p orbitals, which aren't counted, often outweigh it.", "The isomer shift is against Ir metal, from the density at the nucleus by a straight line that is fitted to the measured shifts of 7 sites. So few sites make the known error itself unsure, and five of them are complex ions, which we calculated in salts of our own choice.", "The remaining notes are on the crystal's structure and ground state.", "We don't give the band gap with spin–orbit coupling, which is in doubt."]}, "run_times": {"this_property": ["r²SCAN+rVV10 single point with electric field gradients (24 atoms, 168 k-points, spin-polarised): 45 s on 16 vCPUs (Intel Xeon).", "r²SCAN+rVV10 single point (24 atoms, 168 k-points, spin-polarised): 1.8 min on 16 vCPUs (Intel Xeon).", "Together these used 41 vCPU-minutes."]}}